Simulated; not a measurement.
{"formula": "RuAs3O9", "space_group": "P-1", "property": "Mössbauer parameters", "of": {"nucleus": "99Ru"}, "method": {"name": "r²SCAN", "program": "dft", "known_error": "In our tests its isomer shifts missed 11 measured ones by 0.06 mm/s on average, of a range of 1.9."}, "notes": ["The parameters are for atoms at rest. Velocities are for the γ ray of 89.4 keV. The coupling is eQVzz, for the excited level's tabulated quadrupole moment Q of +231 mb (Stone, IAEA, INDC(NDS)-0833, 2021). A site's number counts its element's sites in the structure's order.", "The hyperfine field rests on the calculated magnetic order, leaves out its orbital and dipolar parts, which can be as large, and isn't given as a value. In our tests on two oxides, with parallel spins, it was 0.9 and 2.9 times the measured one.", "The isomer shift is against Ru metal, from the density at the nucleus by a straight line that is fitted to the measured shifts of 11 sites. Four of those are complex ions, which we calculated in salts of our own choice. We haven't compared this nucleus's calculated couplings with measured ones.", "The gradients are those of the magnetic state, whose order, uneven filling of the orbitals or slight distortion can give a site a gradient or an asymmetry that the structure's symmetry forbids.", "The gradient at Ru depends on how its open d shell is filled, which spin–orbit coupling, left out here, can change. In our tests on four salts of Fe with nearly degenerate d orbitals, the splittings were mostly 1.6 to 3 times too large.", "The remaining notes are on the crystal's structure and ground state.", "r²SCAN can choose the wrong magnetic order, or give one to a crystal that really has none."], "caution": "The crystal's structure or ground state is in some doubt; see the notes after the results.", "structure": {"cell": {"a": 5.264, "b": 7.535, "c": 10.504, "alpha": 97.38, "beta": 92.92, "gamma": 92.53}, "sites": [["Ru", "1a", 0, 0, 0], ["Ru", "1g", 0, 0.5, 0.5], ["As", "2i", 0.2295, 0.3102, 0.2285], ["As", "2i", 0.4657, 0.039, 0.8212], ["As", "2i", 0.4931, 0.3403, 0.6361], ["O", "2i", 0.0727, 0.2544, 0.0871], ["O", "2i", 0.0679, 0.3006, 0.3595], ["O", "2i", 0.1569, 0.0669, 0.841], ["O", "2i", 0.1786, 0.3648, 0.6281], ["O", "2i", 0.3286, 0.8834, 0.058], ["O", "2i", 0.3384, 0.6486, 0.4917], ["O", "2i", 0.3695, 0.5238, 0.2259], ["O", "2i", 0.4603, 0.8702, 0.3185], ["O", "2i", 0.5005, 0.1851, 0.2379]], "relaxed_in": "r²SCAN", "starting_structure": "a guess, made by putting other elements into another crystal's structure, and relaxing or resizing it with learned potentials"}, "values": {"sites": {"Ru1": {"isomer_shift_mm_per_s": -0.62, "quadrupole_coupling_mm_per_s": -1.39, "Vzz_1e21_V_per_m2": -17.9, "asymmetry": 0.33, "Vzz_axis": "at 77° to its shortest bond (to O)", "contact_hyperfine_field_T": null}, "Ru2": {"isomer_shift_mm_per_s": -0.63, "quadrupole_coupling_mm_per_s": -1.27, "Vzz_1e21_V_per_m2": -16.4, "asymmetry": 0.43, "Vzz_axis": "at 82° to its shortest bond (to O)", "contact_hyperfine_field_T": null}}, "mean_isomer_shift_mm_per_s": -0.62}, "ground_state": {"method": "r²SCAN", "program": "dft", "energy_above_hull_meV_per_atom": 67, "magnetic_order": "ferrimagnetic"}, "notes_on_the_results": {"notes": ["At Ru1 the calculation gives a contact hyperfine field of size 21.8 T.", "At Ru2 the calculation gives a contact hyperfine field of size 22.4 T.", "By Löwdin's projections, Ru1's d orbitals hold 6.38 electrons, and dxy + dx²−y² − (dxz + dyz)/2 − dz² is −0.67, with z along the axis of Vzz; Ru2's d orbitals hold 6.35 electrons, and dxy + dx²−y² − (dxz + dyz)/2 − dz² is −0.66, with z along the axis of Vzz. These counts move charge from anions to cations, so they compare only between sites with like neighbours, and to about 0.03 electron. A positive imbalance makes Vzz more positive, but uneven p orbitals, which aren't counted, often outweigh it.", "The remaining notes are on the crystal's structure and ground state.", "Its opposed Ru moments are equal, as in an antiferromagnet, and it counts as ferrimagnetic only because no symmetry relates their sites.", "Without a U, the gap in r²SCAN of a compound with moments on an open d shell can be several times too narrow.", "The ground state leaves out spin–orbit coupling, which is strong on Ru, and can change or remove the moments, and with them the order and any gap."]}, "run_times": {"this_property": ["r²SCAN single point with electric field gradients (26 atoms, 108 k-points, spin-polarised): 60 s on 16 vCPUs (Intel Xeon).", "r²SCAN single point (26 atoms, 108 k-points, spin-polarised): 95 s on 16 vCPUs (AMD EPYC).", "Together these used 41 vCPU-minutes."]}}